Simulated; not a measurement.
{"formula": "CsK3Se2", "space_group": "Pmc2_1", "property": "refractive index and optical absorption", "method": {"name": "r²SCAN+rVV10 by independent particles, moved to HSE06's gap, without excitons, local fields, phonons or spin–orbit coupling", "program": "dft", "known_error": "In our tests on 54 crystals with direct gaps over 1.2 eV, it missed the refractive index measured below the gap by 3% on average, while Abbe numbers were about a quarter too high, and absorption near the edge was often only half the measured."}, "notes": ["The onsets share the error of HSE06's gap. In our tests on 150 semiconductors to which it gave 1 to 4 eV, HSE06 missed the measured gap by 0.3 eV on average, and was up to about 1 eV too narrow in ionic ones.", "The remaining notes are on the crystal's structure and ground state.", "The gap in r²SCAN+rVV10 is typically 20 to 30% too narrow, by our tests."], "caution": "Some of these results are doubtful; see the notes after them.", "structure": {"cell": {"a": 5.193, "b": 9.748, "c": 8.422}, "sites": [["Cs", "2a", 0, 0.0636, 0], ["K", "2a", 0, 0.3288, 0.3727], ["K", "2b", 0.5, 0.1762, 0.6741], ["K", "2b", 0.5, 0.4304, 0.0439], ["Se", "2a", 0, 0.3624, 0.7576], ["Se", "2b", 0.5, 0.1511, 0.2835]], "relaxed_in": "r²SCAN+rVV10", "starting_structure": "a calculated one from the Alexandria database"}, "values": {"refractive_index_at_long_wavelengths": 1.92, "electronic_permittivity": 3.69, "refractive_index_at_589_nm": 2.02, "refractive_index_at_589_nm_by_polarisation": {"along a": 2.01, "along b": 2.02, "along c": 2.02}, "birefringence_at_long_wavelengths": 0.014, "birefringence_at_589_nm": 0.018, "abbe_number": 12, "onset_of_direct_absorption_at_1_per_μm_eV": 3.16, "onset_above_band_gap_eV": 0.14, "onset_of_direct_absorption_at_10_per_μm_eV": 4.01, "direct_absorption_at_589_nm_per_μm": 0, "efficiency_of_an_ideal_solar_cell_0.5_μm_thick_by_direct_absorption_percent": 3.1}, "ground_state": {"method": "r²SCAN+rVV10", "program": "dft", "energy_above_hull_meV_per_atom": 12, "magnetic_order": "none"}, "notes_on_the_results": {"notes": ["Every transition is moved up by 0.43 eV, which makes the least direct gap 3.01 eV, as in HSE06. That is also its band gap.", "The transition across r²SCAN+rVV10's least direct gap, at Γ, is weak: its Kane energy 2|p|²/m is 0.17 eV, as a mean over polarisations (0.51 along a, 0.00 along b and 0.00 along c). The first transition at that point whose mean Kane energy is 1 eV or more lies 0.07 eV higher.", "Some polarisation reaches 1 per μm at 3.10 eV, and at 3.25 eV all of them do, a spread of 0.16 eV. By axis, it is first reached at 3.24 eV along a, 3.25 eV along b and 3.10 eV along c.", "Up to 10 eV, the mean ε₂, smoothed by 0.1 eV, has a peak of 7.0 at 5.3 eV.", "Sunlight (AM1.5G) offers 1.8 mA/cm² above the band gap of 3.01 eV, of which a film 500 nm thick on a mirror, with no reflection at its front, absorbs 1.2. With only the radiative loss of a perfect absorber with that gap, a film's efficiency would be 3.1%.", "Spin–orbit coupling, which is left out, narrows the band gap by 0.07 eV, and may move the onsets by as much."]}, "run_times": {"this_property": ["HSE06 single point with band energies (12 atoms, 45 k-points, bands at 7 k-points): 48 s on 16 vCPUs (Intel Xeon).", "r²SCAN+rVV10 single point with independent-particle optics (12 atoms, 54 k-points, 141 bands, k·p interpolation between the k-points): 1.8 min on 4 vCPUs (Intel Xeon).", "r²SCAN+rVV10 single point with independent-particle optics (12 atoms, 54 k-points, 1 k-point for the optics, 30 empty bands): 65 s on 4 vCPUs (Intel Xeon).", "Together these used 24 vCPU-minutes."]}}